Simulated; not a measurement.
{"formula": "Ti4BBi2", "space_group": "I4/mcm", "property": "orbital make-up of the electronic states", "method": {"name": "r²SCAN, with Löwdin's projections of the states", "program": "our DFT code", "known_error": "In our tests on 61 crystals, our DFT code and VASP agreed within 0.05 eV on a centre and 1 point on a share nine times in ten, but another choice of orbitals often changes a share by 10 to 60% of itself, and typically moves a centre by 0.1 eV, or by 0.3 for an early metal's d and 0.7 for a metal's p."}, "notes": ["Our DFT code projects the states on free atoms' orbitals, made orthogonal by Löwdin's method, and our own script averages over energy, so counts and shares are approximate.", "A shell's centre is the mean energy of the middle 80% of its filled states, over all its element's atoms, and its marks are the means around their 10% and 90% points. Its count includes its share of the bonds, so a formally empty shell has one too.", "Energies are from the Fermi level, and states are counted down to −17 eV. A shell may have gaps between its marks, so its centre is a mean and needn't be a level. Weight in a distant band can pull a mark far out, and the centre too.", "Densities of states are of both spins, and are converged to about 5%, except beside narrow peaks and in dips. Those at the Fermi level are averaged over about 0.1 eV, so beside a steep edge they take in its tail.", "The rest of the states lies in shells that aren't named, such as most elements' outer s, or in no orbital, as between the atoms. Most metals' empty p shells aren't projected on, so their neighbours' counts and shares take in part of that weight.", "These states are calculated without spin–orbit coupling, which would split Bi 6p."], "caution": "The crystal's structure or ground state is in some doubt; see the notes after the results.", "values": {"filled_shells": {"Ti 3d": {"electrons_per_atom": 2.9, "centre_eV": -1.66, "lower_mark_eV": -4.5, "upper_mark_eV": -0.3}, "B 2p": {"electrons_per_atom": 2.6, "centre_eV": -3.0, "lower_mark_eV": -5.9, "upper_mark_eV": -1.7}, "Bi 6s": {"electrons_per_atom": 1.7, "centre_eV": -11.42, "lower_mark_eV": -12.2, "upper_mark_eV": -8.2}, "Bi 6p": {"electrons_per_atom": 3.7, "centre_eV": -3.09, "lower_mark_eV": -4.9, "upper_mark_eV": -1.1}}, "states_at_the_fermi_level_per_eV_per_atom": 0.61, "mean_states_per_eV_per_atom_in_ranges_from_the_fermi_level": {"−1.5 to 0 eV": 0.76, "−0.3 to 0 eV": 0.58, "0 to 0.3 eV": 0.81, "0 to 1.5 eV": 0.78}, "shares_at_the_fermi_level_percent": {"Ti 3d": 85, "Bi 6p": 9, "B 2p": 1, "the rest": 4}, "states_at_the_fermi_level_per_eV_per_atom_of_its_element": {"Ti 3d": 0.9, "B 2p": 0.047, "Bi 6s": 0.009, "Bi 6p": 0.19}}, "structure": {"cell": {"a": 10.391, "c": 4.806}, "sites": [["Ti", "16k", 0.0732, 0.184, 0], ["B", "4a", 0, 0, 0.25], ["Bi", "8h", 0.1426, 0.6426, 0]], "relaxed_in": "r²SCAN", "starting_structure": "a calculated one from the Alexandria database"}, "ground_state": {"method": "r²SCAN", "program": "our DFT code", "energy_above_hull_meV_per_atom": 15, "magnetic_order": "antiferromagnetic", "kind_of_order_is_decided_in_this_method": false}, "notes_on_the_results": {"notes": ["Within 1.5 eV of the Fermi level the density of states, per eV and atom and averaged over about 0.1 eV, is highest (1.19) at −0.80 eV. It stays above half of that from −1.18 to −0.18 eV. Within 1.5 eV of the Fermi level it is lowest (0.51) at the lower end of that range.", "The remaining notes are on the crystal's structure and ground state.", "The crystal lies 15 meV per atom above another structure of this formula, one built by analogy with a form of Ti₄BeBi₂, in space group I4/m.", "The magnetic order is undecided, since the lowest states are too close to rank with confidence. DFT often gives a metal weak moments that the real one lacks, so this one's may not be real."]}, "run_times": {"this_property": ["Our DFT code, r²SCAN single point with density of states (28 atoms, 128 k-points, 686-point k-mesh for the density of states, spin-polarised): 1.9 min on 16 vCPUs (AMD EPYC)."]}}